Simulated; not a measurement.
{"film": "amorphous In–Ga–Zn oxide (In:Ga:Zn = 3:1:1)", "defect": "one added H", "method": "Plane-wave PAW DFT in VASP 6.6.1, with the potentials In_d, Ga_d_GW, Zn, O and H, at 450 eV, in a periodic amorphous cell of about 72 metal atoms, made self-consistent at the one k-point (¼, ¼, ¼). Each run begins with a rough one in PBEsol, which in a charged cell gives a BRMIX warning, as it starts from neutral atoms. Every run is a single point at a structure that r²SCAN relaxed in our DFT code, in a cell that a learned potential had quenched. A defect's structure is a minimum from a search about one site. It needn't be the lowest there, nor its charge the stable one. The cell has one defect for about 100 O, and a uniform background cancels any charge. Its O are matched to the perfect film's by the least movement, which also names any vacant site, and a distance from the defect is from the nearest of that site and its H. r²SCAN and LAK are meta-GGAs, and HSE06 is a screened hybrid. A shift is a core electron's binding energy, as XPS sees it, less its element's mean in the perfect cell. An initial-state shift has no hole, and is that of the depth of r²SCAN's 1s level, for the metals too. A shift with the hole comes from the cost in total energy of taking an electron from one atom's O 1s, In 3d, Ga 2p or Zn 2p shell and out of the cell, while the valence electrons relax, without spin, and the atoms and the other core electrons are held. That cost less the 1s level's depth is set against its mean over eight O, or two atoms of that metal, drawn at random from the perfect cell, and the difference is added to the initial-state shift. A defect's cell is aligned with the perfect one on the levels of the half of the atoms that lie furthest from the defect. The atoms described are any hydroxyl's O, the nearest metal to any H on metal and, where electrons are trapped, the nearby metal or pair of metals whose spheres gain most s electrons in r²SCAN. Beside an H, those must also match the metals that hold the electrons in our DFT code. If that leaves no O or no metal, the most changed one is added, which is that within 4 Å whose 1s level the defect moves most, up or down. In, Ga and Zn count as bonded to O within 2.65, 2.35 and 2.5 Å, and to H within 2.45, 2.2 and 2.25, and H to O within 1.3.", "film's_making": "The film is modelled by 8 cubic, periodic and stoichiometric cells of 168 atoms, with no surface and no hydrogen of their own. A learned potential cooled each from a melt, at 10 K/ps from 1,900 to 700 K, at no pressure. r²SCAN relaxed the cells to zero pressure, though a cube keeps a shear stress of about 1 GPa, and aged them: it put a vacancy (neutral, and +2) or a proton at each O, or a hydride beside each metal atom, relaxed, undid that and relaxed again, and kept any form that was over 0.04 eV lower with no O–O or metal–metal bond. A wider search can still find lower ones. A sputtered or ALD film isn't made so, and its structure may differ.", "known_errors": "An initial-state shift can have the wrong sign beside a defect: in our first 450 or so defects, r²SCAN's hole added 0.4 to 1.0 eV at a hydroxyl, and took 0.3 to 1.0 eV from a metal with trapped electrons, 0.2 ± 0.1 from a hydride's metal and 0.1 ± 0.2 from an O beside a vacancy. Beside a charged defect that was alone, with no free carriers, the shifts would be roughly 0.2 eV higher for each positive charge and lower for each negative one, which can be 100% of them, and that isn't added. The few drawn atoms leave the zero of the shifts with a hole unsure by about 0.04 eV, or 8% of a shift of 0.5 eV. In five defects' cells, a cutoff of 600 eV or four k-points moved r²SCAN's shifts by at most 0.01 eV, or 2% of their mean size. Between gases, such shifts were within about 5% of those of PySCF with all electrons, though each metal had only two or three gases. No larger cell was tried, and no second code has repeated a film.", "lab_check": "Against hydroxyls' measured O 1s shifts in eight crystalline hydroxides and oxyhydroxides, r²SCAN's were 14% (0.16 eV) off on average, mostly too small, which passes our bar of 25%. LAK's and HSE06's were 12% off. In amorphous InGaZnO₄, ZnGa₂O₄ and ZnAl₂O₄, seven separations of O 1s from a metal's line, less the same in that metal's own oxide, were 92% (0.23 eV) off in r²SCAN, which misses that bar, though the sources themselves scatter by 0.1 to 0.3 eV. The shifts of metal–metal bonds in GaSe and InSe had the right sign and were 33% too small, but are too few for a test. No shift at a vacancy or a hydride was checked.", "series": "XPS shifts: added H atoms in amorphous In–Ga–Zn oxide (In:Ga:Zn = 3:1:1)", "cell": {"name": "cell 5, site 107", "atoms_with_no_defect": "In42 Ga14 Zn14 O98", "side_Å": 13.07, "film's_density_g/cm³": 6.27}, "charge": "+1", "hydrogen_is": "a hydroxyl", "atoms_within_4_Å_of_the_defect_or_described_below,_by_their_numbers_in_this_cell,_xyz_in_Å": "H 168: 0.00 0.00 0.00; O 104: -0.38 0.90 0.15; O 96: 0.59 -1.49 -0.90; Zn 68: 0.96 1.78 -1.08; O 90: 0.08 -0.87 2.25; In 13: -1.09 0.87 2.22; In 17: -0.15 -2.49 0.85; In 31: -2.55 0.37 -0.60; O 92: -2.08 -1.73 0.30; O 107: -1.50 0.28 -2.43; In 5: 0.38 -0.81 -2.91; Ga 48: 1.96 -0.94 2.24; O 108: 2.76 0.58 1.43; O 88: 1.69 0.86 -2.57; Ga 49: 2.32 -2.21 -1.04; O 165: 2.04 -2.50 1.19; O 83: -3.23 0.31 1.43; O 127: -0.25 3.26 -1.68; O 136: 2.26 3.09 -0.46; O 93: -2.84 2.43 -1.01; O 98: 0.44 1.86 3.39; In 12: 2.19 2.55 2.01; O 100: -1.47 3.23 1.79", "about_this_form": ["This form is a minimum in r²SCAN, but not in HSE06. Relaxing it in HSE06 in our DFT code led to another structure, with a move of 0.5 Å. All values here, HSE06's included, are at r²SCAN's structure.", "A wider search in r²SCAN has since found a lower form at this site and charge.", "The film doesn't go back once this defect is undone, so its changes include a lasting rearrangement."], "atoms": [{"line": "O 1s of atom 104", "is": "a hydroxyl's O", "neighbours_(and_how_many_O_each_metal_has)": "Zn at 2.02 Å (4 O), In at 2.19 Å (6 O), In at 2.35 Å (6 O); H at 0.990 Å", "from_the_defect_Å": 0.99, "in_the_perfect_film": "Zn at 1.97 Å (4 O), In at 2.10 Å (5 O), In at 2.20 Å (6 O)", "moved_from_there_Å": 0.35, "initial-state_shift_in_r²SCAN_eV": 1.28, "of_which_the_change_from_the_perfect_film_eV": 1.22, "shift_with_the_hole_eV": {"r²SCAN": 1.86, "LAK": 2.02, "HSE06": 1.88}}, {"line": "In 3d of atom 13", "is": "the most changed metal within 4 Å", "neighbours": "O at 2.10, 2.14, 2.17, 2.19, 2.35 and 2.43 Å; nearest metal Ga at 2.87 Å", "from_the_defect_Å": 2.62, "in_the_perfect_film": "O at 2.08, 2.10, 2.12, 2.18 and 2.30 Å; nearest metal Ga at 2.81 Å", "moved_from_there_Å": 0.29, "initial-state_shift_in_r²SCAN_eV": 0.7, "of_which_the_change_from_the_perfect_film_eV": 0.59, "shift_with_the_hole_eV": {"r²SCAN": 0.68, "LAK": 0.72, "HSE06": 0.72}}], "other_atoms_within_4_Å": {"columns": "the atom (and its neighbours), its distance from the defect in Å, its initial-state shift in r²SCAN, and the change in that from the perfect film, in eV", "rows": ["O 96 (In2Ga) 1.84 -0.07 -0.05", "Zn 68 (4 O) 2.29 0.12 -0.01", "O 90 (In2Ga) 2.42 -0.02 0.04", "In 17 (6 O, was 5 O) 2.64 -0.12 -0.50", "In 31 (6 O) 2.65 0.20 0.29", "O 92 (In2GaZn) 2.72 0.35 0.14", "O 107 (In3Zn) 2.87 0.13 -0.09", "In 5 (5 O) 3.04 0.22 -0.09", "Ga 48 (4 O) 3.12 0.34 -0.24", "O 108 (In2Ga2, was In2Ga) 3.16 0.31 0.65", "O 88 (In3Zn) 3.19 -0.11 0.03", "Ga 49 (5 O, was 4 O) 3.36 -0.19 -0.06", "O 165 (In2Ga2, was In2Ga) 3.44 0.22 -0.31", "O 83 (In3Ga) 3.55 0.72 0.22", "O 127 (In2Zn2) 3.68 0.35 0.00", "O 136 (In2GaZn) 3.85 0.26 0.06", "O 93 (In2GaZn, was In2Ga) 3.87 -0.02 0.32", "O 98 (In3Ga) 3.90 0.39 0.13", "In 12 (6 O) 3.92 0.47 0.15", "O 100 (In4, was In3) 3.97 0.27 0.20"]}, "initial-state_shifts_in_r²SCAN_of_the_cell's_97_O_other_than_a_hydroxyl's": {"mean_change_from_the_perfect_film_of_the_13_within_4_Å_eV": 0.1, "greatest_eV": {"here": 0.8, "at_the_same_sites_in_the_perfect_film": 0.72}, "number_over_+0.8_eV": {"here": 0, "at_the_same_sites_in_the_perfect_film": 0}}, "rough_addition_to_the_shifts_beside_the_defect_if_it_were_alone,_with_no_background_or_free_carriers,_as_a_point_charge_in_the_film's_calculated_static_permittivity_eV": 0.18, "mean_seconds_for_one_hole_on_16_vCPUs,_with_the_last_two_starting_from_r²SCAN's_orbitals": {"the start in PBEsol": 214, "r²SCAN": 319, "LAK": 435, "HSE06": 2408}, "run_times": ["r²SCAN ground state, with core levels and field gradients, in VASP, 2 runs (168 to 169 atoms): 641 to 1,169 s each on 16 vCPUs (AMD EPYC).", "single points with a core hole in r²SCAN, then LAK, then HSE06, in VASP, 2 runs (169 atoms): 2,973 to 3,782 s each on 16 vCPUs (Intel Xeon).", "LAK ground state, with core levels and field gradients, in VASP (169 atoms): 948 s on 16 vCPUs (AMD EPYC).", "HSE06 ground state, with core levels and field gradients, in VASP (169 atoms): 3,352 s on 16 vCPUs (AMD EPYC)."]}